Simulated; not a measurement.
{"formula": "KCr(CO3)2", "space_group": "R-3", "property": "electric field gradients and quadrupole couplings", "method": {"name": "r²SCAN+U (U = 1 eV on Cr)", "program": "dft", "known_error": "In our tests on 74 crystals, none a known magnet or with a U, 83 quadrupole couplings lay typically 10% from the measured ones, but small ones can be far off, and in four salts with nearly degenerate d orbitals Fe's Mössbauer splittings were mostly 1.6 to 3 times too large."}, "notes": ["The gradients are for atoms at rest. Vzz is the tensor's principal value of largest size. A coupling is the size of eQVzz/h, for the isotope's tabulated quadrupole moment Q (Stone, IAEA, INDC(NDS)-0833, 2021).", "The gradients are those of the magnetic state, whose order, uneven filling of the orbitals or slight distortion can give a site a gradient or an asymmetry that the structure's symmetry forbids. Where it makes a site's atoms differ, the largest is given. An NQR line leaves out the hyperfine field of that order, which would split it.", "The remaining notes are on the crystal's structure and ground state.", "In our tests on oxides, the gap in r²SCAN with a U missed measured ones by 0.5 eV on average, and was about as often too wide as too narrow.", "r²SCAN+U can choose the wrong magnetic order, or give one to a crystal that really has none."], "caution": "Some of these results are doubtful; see the notes after them.", "structure": {"cell": {"a": 4.78, "c": 18.161}, "sites": [["K", "3a", 0, 0, 0], ["Cr", "3b", 0, 0, 0.5], ["C", "6c", 0, 0, 0.2272], ["O", "18f", 0.0442, 0.4252, 0.896]], "relaxed_in": "r²SCAN+U (U = 1 eV on Cr)", "starting_structure": "a calculated one, made by putting other elements into a structure from the Materials Project or the Crystallography Open Database and relaxing it with the learned potential PET-OMat"}, "values": {"sites": {"K": {"Vzz_1e21_V_per_m2": -3.31, "asymmetry": 0.0, "Vzz_axis": "along c", "isotope": "39K", "quadrupole_coupling_size_MHz": 4.82, "highest_NQR_line_MHz": 2.41}, "Cr": {"Vzz_1e21_V_per_m2": 0.35, "asymmetry": 0.0, "isotope": "53Cr", "quadrupole_coupling_size_MHz": 1.26, "highest_NQR_line_MHz": 0.632}, "C": {"Vzz_1e21_V_per_m2": 3.01, "asymmetry": 0.0}, "O": {"Vzz_1e21_V_per_m2": 12.7, "asymmetry": 0.94, "isotope": "17O", "quadrupole_coupling_size_MHz": 7.86, "highest_NQR_line_MHz": 2.1}}}, "ground_state": {"method": "r²SCAN+U", "program": "dft", "energy_above_hull_meV_per_atom": 0, "magnetic_order": "ferromagnetic", "kind_of_order_is_decided_in_this_method": false}, "notes_on_the_results": {"notes": ["Where the asymmetry is near 1, Vzz's sign and axis say little.", "The remaining notes are on the crystal's structure and ground state.", "The magnetic order is undecided, since the lowest states are too close to rank with confidence."]}, "run_times": {"this_property": ["r²SCAN+U single point with electric field gradients (10 atoms, 400 k-points, spin-polarised): 10 s on 16 vCPUs (AMD EPYC)."]}}